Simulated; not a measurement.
{"formula": "Ag3Ga2AlSe6", "space_group": "I-4", "property": "surface energy and band edges", "of": {"face": "(1 0 5)", "terminations": ["Ag, with Se at 0.20 Å, Ag at 0.38 Å, GaSe at 0.72 Å, Se at 0.92 Å, GaSe at 1.12 Å, Ag at 1.47 Å, Se at 1.67 Å, Ag at 1.85 Å and AlSe at 2.20 Å beneath it as cut", "GaSe, with Se at 0.20 Å, AlSe at 0.40 Å, Ag at 0.77 Å, Se at 0.94 Å, Ag at 1.12 Å, GaSe at 1.47 Å, Se at 1.67 Å and AlSe at 1.88 Å beneath it as cut"]}, "method": {"name": "r²SCAN on a slab, with HSE06 for the band edges that are marked so", "program": "dft", "known_error": "In our tests on ten faces, ionisation energies were on average 0.4 eV off in HSE06 and 0.8 in r²SCAN, and up to 1.1 and 1.7 too low (MgO), and seven faces' affinities 0.3 and 0.4 eV off on average, and up to 0.9 and 1.2; the surface energy is untested."}, "notes": ["The band edges are the crystal's own, and leave out the face's states in the gap, which either side may hold.", "The cut breaks 5.2 Ag–Se (2.65 to 2.66 Å), 3.0 Ga–Se (2.42 Å) and 0.7 Al–Se (2.40 Å) bonds per nm², for the two new faces together.", "The slab's two sides differ, so its energy and stress are their means, and any pair of numbers is in the order of the terminations.", "The slab is bare and stoichiometric. A learned potential (PET-OMat) chose its cut and starting positions, from which r²SCAN relaxed it, with its middle held. A reconstruction may have been missed.", "The remaining notes are on the crystal's structure and ground state.", "r²SCAN puts Cu's and Ag's filled d levels too high, so such a compound's gap is typically 0.6 to 1.1 eV too narrow, and can close."], "caution": "Some of these results are doubtful; see the notes after them.", "structure": {"cell": {"a": 6.013, "c": 32.902}, "sites": [["Ag", "2a", 0, 0, 0], ["Ag", "2c", 0, 0.5, 0.25], ["Ag", "4e", 0, 0, 0.3341], ["Ag", "4f", 0, 0.5, 0.5832], ["Ga", "2b", 0, 0, 0.5], ["Ga", "2d", 0, 0.5, 0.75], ["Ga", "4e", 0, 0, 0.1667], ["Al", "4f", 0, 0.5, 0.0832], ["Se", "8g", 0.2147, 0.2506, 0.1244], ["Se", "8g", 0.2151, 0.251, 0.4581], ["Se", "8g", 0.2182, 0.2505, 0.7918]], "relaxed_in": "r²SCAN", "starting_structure": "a guess, made by putting other elements into another crystal's structure, and relaxing or resizing it with learned potentials", "slab": {"atoms": 120, "thickness_A": 22.2, "surface_cell": {"a": 6.01, "b": 22.49, "gamma": 97.7}}}, "values": {"mean_surface_energy_J_per_m2": 0.4, "ionisation_energy_eV": [5.68, 5.79], "electron_affinity_eV": [4.55, 4.65], "ionisation_energy_hse06_eV": [6.05, 6.17], "electron_affinity_hse06_eV": [4.37, 4.48], "filled_surface_states_above_valence_top_eV": 0.2, "mean_tensile_surface_stress_averaged_over_directions_N_per_m": 0.3, "outer_atoms_move_out_from_slab_middle_A": [{"Ag": -0.77}, {"Ga": -0.78, "Se": -0.11}]}, "ground_state": {"method": "r²SCAN", "program": "dft", "energy_above_hull_meV_per_atom": 0, "magnetic_order": "none"}, "notes_on_the_results": {"notes": ["Relaxing forms new Ag–Ag bonds of 2.94 Å.", "It moves Ag atoms by up to 1.3 Å, so the values are of a face that has rearranged, and may no longer end as it was cut.", "Another cut of this face gives 0.4 J/m², as the mean of its two sides."]}, "run_times": {"this_property": ["The learned potential PET-OMat, first guess at the structure, which DFT may not use (24 atoms): 11 s on 4 vCPUs (AMD EPYC).", "The learned potential PET-OMat, screening and relaxations of candidate slabs, 4 runs: from 86 s (at most 128 atoms, 1 face) to 7.6 min (at most 128 atoms, 12 faces) on 16 vCPUs (AMD EPYC), summing to 16 min.", "r²SCAN single point, 20 runs (cell with vacuum): from 17 s (48 atoms, 2 k-points) to 2.8 min (120 atoms, 6 k-points) on 16 vCPUs (AMD EPYC), summing to 24 min.", "r²SCAN single point, 3 runs (24 atoms): from 37 s (24 k-points) to 76 s (40 k-points) on 4 vCPUs (AMD EPYC), summing to 2.9 min.", "r²SCAN relaxation in a fixed cell, 10 runs (cell with vacuum): from 30 s (48 atoms, 3 k-points, 5 steps) to 3.1 min (120 atoms, 3 k-points, 6 steps) on 16 vCPUs (AMD EPYC), summing to 15 min.", "r²SCAN single point with band energies, 5 runs (cell with vacuum): from 2.5 min (72 atoms, 8 k-points, bands at 11 k-points) to 9.8 min (120 atoms, 6 k-points, bands at 17 k-points) on 16 vCPUs (AMD EPYC), summing to 26 min.", "r²SCAN single point with band energies (24 atoms, 25 k-points, bands at 1 k-point): 28 s on 4 vCPUs (AMD EPYC).", "HSE06 single point with band energies (24 atoms, 25 k-points, bands at 1 k-point): 45 s on 32 vCPUs (AMD EPYC).", "HSE06 single point, 5 runs (2 k-points, cell with vacuum): from 85 s (48 atoms) to 3.3 min (72 atoms) on 16 vCPUs (AMD EPYC), summing to 13 min.", "Together these used 26 vCPU-hours.", "These runs were for 5 cuts of its faces together."]}}